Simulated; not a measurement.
{"formula": "Y2Ni4Ga3Sn", "space_group": "P-4m2", "property": "electric field gradients and quadrupole couplings", "method": {"name": "r²SCAN", "program": "our DFT code", "known_error": "In our tests on 74 crystals, none a known magnet or with a U, 83 quadrupole couplings lay typically 10% from the measured ones, but small ones can be far off, and in four salts with nearly degenerate d orbitals Fe's Mössbauer splittings were mostly 1.6 to 3 times too large."}, "notes": ["The gradients are for atoms at rest. Vzz is the tensor's principal value of largest size. A coupling is the size of eQVzz/h, for the isotope's tabulated quadrupole moment Q (Stone, IAEA, INDC(NDS)-0833, 2021). A site's number counts its element's sites in the structure's order.", "Spin–orbit coupling is left out, which can move the gradients at and beside Sn. In our tests it moved some heavy elements' by next to nothing, and Bi's in Bi₂Se₃ by over half.", "The gradients are those of the magnetic state, whose order, uneven filling of the orbitals or slight distortion can give a site a gradient or an asymmetry that the structure's symmetry forbids. Where it makes a site's atoms differ, the largest is given. An NQR line leaves out the hyperfine field of that order, which would split it."], "caution": "Some of these results are doubtful; see the notes after them.", "structure": {"cell": {"a": 4.107, "c": 9.92}, "sites": [["Y", "2g", 0, 0.5, 0.2387], ["Ni", "1a", 0, 0, 0], ["Ni", "1b", 0.5, 0.5, 0], ["Ni", "2g", 0, 0.5, 0.6446], ["Ga", "1c", 0.5, 0.5, 0.5], ["Ga", "2g", 0, 0.5, 0.8796], ["Sn", "1d", 0, 0, 0.5]], "relaxed_in": "r²SCAN", "starting_structure": "a calculated one from the Alexandria database"}, "values": {"sites": {"Y": {"Vzz_1e21_V_per_m2": 3.17, "asymmetry": 0.23}, "Ni1": {"Vzz_1e21_V_per_m2": -1.56, "asymmetry": 0.0, "isotope": "61Ni", "quadrupole_coupling_size_MHz": 6.12, "highest_NQR_line_MHz": 3.06}, "Ni2": {"Vzz_1e21_V_per_m2": -1.38, "asymmetry": 0.0, "isotope": "61Ni", "quadrupole_coupling_size_MHz": 5.42, "highest_NQR_line_MHz": 2.71}, "Ni3": {"Vzz_1e21_V_per_m2": 1.04, "asymmetry": 0.13, "isotope": "61Ni", "quadrupole_coupling_size_MHz": 4.07, "highest_NQR_line_MHz": 2.04}, "Ga1": {"Vzz_1e21_V_per_m2": -4.46, "asymmetry": 0.0, "Vzz_axis": "along c", "isotope": "69Ga", "quadrupole_coupling_size_MHz": 18.4, "highest_NQR_line_MHz": 9.22}, "Ga2": {"Vzz_1e21_V_per_m2": -1.38, "asymmetry": 0.14, "Vzz_axis": "along c (towards a neighbouring Ni)", "isotope": "69Ga", "quadrupole_coupling_size_MHz": 5.69, "highest_NQR_line_MHz": 2.86}, "Sn": {"Vzz_1e21_V_per_m2": -9.81, "asymmetry": 0.0}}}, "ground_state": {"method": "r²SCAN", "program": "our DFT code", "energy_above_hull_meV_per_atom": 39, "magnetic_order": "ferromagnetic", "kind_of_order_is_decided_in_this_method": false}, "notes_on_the_results": {"notes": ["By Löwdin's projections, Ga1's p orbital along the axis of Vzz holds 0.96 electrons, and the two across it 0.76 each on average; Ga2's p orbital along the axis of Vzz holds 0.90 electrons, and the two across it 0.90 each on average. These counts move charge from anions to cations, so they compare only between sites with like neighbours, and to about 0.03 electron. In our tests an imbalance of under 0.2 electron followed the gradient poorly.", "The gradient at Ni1, Ni2 and Ni3 is less sure than the known error says. In our repeats of gradients over 0.3 × 10²¹ V/m² that passed our other checks, our DFT code's and VASP's sizes differed by over a quarter at 17 of 48 sites of Ni and 12 of 44 of Ir, against 4% of all others.", "At Y, Ni1, Ni2, Ni3 and Sn, a coarser mesh of k-points may change the gradient by up to a quarter, or by 0.04 × 10²¹ V/m² where it is small.", "The remaining notes are on the crystal's structure and ground state.", "The magnetic order is undecided, since the lowest states are too close to rank with confidence. DFT often gives a metal weak moments that the real one lacks, so this one's may not be real."]}, "run_times": {"this_property": ["Our DFT code, r²SCAN single point with electric field gradients, 2 runs (10 atoms, spin-polarised): 72 s (1,152 k-points) and 2.4 min (2,352 k-points) on 16 vCPUs (AMD EPYC).", "Our DFT code, r²SCAN single point (10 atoms, 576 k-points, spin-polarised): 54 s on 16 vCPUs (AMD EPYC).", "Together these used 72 vCPU-minutes."]}}